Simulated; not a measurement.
{"formula": "La3Pt4", "space_group": "R-3", "property": "Raman spectrum", "method": {"name": "harmonic modes at Γ, from force constants by perturbation theory in r²SCAN", "program": "The DFT code, with our own scripts for the modes and their symmetries", "known_error": "In our tests on 8 metals, half of 23 measured Raman lines were met within 2.1%, but three were 13 to 15% off."}, "notes": ["The lines' areas aren't calculated.", "The k-points can move a metal's low modes far: in our tests a denser mesh raised one by half in one metal, and made a large imaginary one real in another.", "The values leave out spin–orbit coupling."], "caution": "Some of these results are doubtful; see the notes after them.", "structure": {"cell": {"a": 13.935, "c": 5.828}, "sites": [["La", "18f", 0.0419, 0.2085, 0.2413], ["Pt", "3a", 0, 0, 0], ["Pt", "3b", 0, 0, 0.5], ["Pt", "18f", 0.0545, 0.4452, 0.3876]], "relaxed_in": "r²SCAN", "starting_structure": "a calculated one from the Materials Project"}, "values": {"lines_allowed_by_symmetry": 12, "strongest_line_cm-1": null, "strongest_line_percent_of_area": null, "strongest_line_efficiency_1e-9_per_cm_per_sr": null, "total_efficiency_1e-9_per_cm_per_sr": null, "lines": [{"frequency_cm-1": 41, "symmetry": "Ag", "kinetic_energy_and_motion": "Pt 92%"}, {"frequency_cm-1": 50, "symmetry": "Eg", "kinetic_energy_and_motion": "Pt 77%, La 23%"}, {"frequency_cm-1": 61, "symmetry": "Eg", "kinetic_energy_and_motion": "Pt 83%, La 17%"}, {"frequency_cm-1": 67, "symmetry": "Ag", "kinetic_energy_and_motion": "Pt 73%, La 27%"}, {"frequency_cm-1": 72, "symmetry": "Eg", "kinetic_energy_and_motion": "Pt 80%, La 20%"}, {"frequency_cm-1": 75, "symmetry": "Ag", "kinetic_energy_and_motion": "Pt 96%"}, {"frequency_cm-1": 91, "symmetry": "Ag", "kinetic_energy_and_motion": "La 79%, Pt 21%"}, {"frequency_cm-1": 94, "symmetry": "Eg", "kinetic_energy_and_motion": "La 84%, Pt 16%"}, {"frequency_cm-1": 109, "symmetry": "Eg", "kinetic_energy_and_motion": "La 62%, Pt 38%"}, {"frequency_cm-1": 123, "symmetry": "Eg", "kinetic_energy_and_motion": "La 93%"}, {"frequency_cm-1": 125, "symmetry": "Ag", "kinetic_energy_and_motion": "La 86%"}, {"frequency_cm-1": 144, "symmetry": "Ag", "kinetic_energy_and_motion": "La 97%"}], "optical_modes_by_where_symmetry_allows_them": {"Raman": "6Ag + 6Eg", "infrared": "7Au + 7Eu"}}, "ground_state": {"method": "r²SCAN", "program": "dft", "energy_above_hull_meV_per_atom": 0, "magnetic_order": "none"}, "notes_on_the_results": {"notes": ["In r²SCAN the crystal has no gap, so any laser would be in resonance.", "A separate calculation of its harmonic spectrum, by frozen waves, found no imaginary mode at its own wavevectors."]}, "run_times": {"this_property": ["r²SCAN DFPT Γ-point phonons with their ground state (14 atoms, 320 k-points): 64 min on 16 vCPUs (Intel Xeon)."]}}